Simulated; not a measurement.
{"formula": "Cs2NaCaBr5", "space_group": "Cmc2_1", "property": "effective masses", "method": {"name": "r²SCAN+rVV10 without spin–orbit coupling or phonons, as the bare bands' conductivity masses, averaged over each edge's carriers at 300 K", "program": "The DFT code and BoltzTraP2 26.3.1", "known_error": "We have no test on bands as narrow as its holes', whose masses depend strongly on the functional, and whose real carriers often hop as small polarons, while in our tests the electrons' masses of 12 semiconductors were 8% off HSE06's."}, "notes": ["A carrier's mass is the harmonic mean over directions.", "The distance to the next band is the least at one k-point, among the states within 0.1 eV of the edge.", "Values are capped at 50 mₑ. A heavier mass is only rough, and the interpolation's noise can make it far too light.", "The remaining notes are on the crystal's structure and ground state.", "The gap of a halide in r²SCAN+rVV10 is typically 25 to 35% too narrow, by our tests."], "caution": "The crystal's structure or ground state is in some doubt; see the notes after the results.", "structure": {"cell": {"a": 4.499, "b": 19.505, "c": 14.817}, "sites": [["Cs", "4a", 0, 0.1074, 0], ["Cs", "4a", 0, 0.1399, 0.3912], ["Na", "4a", 0, 0.4875, 0.2234], ["Ca", "4a", 0, 0.2061, 0.6803], ["Br", "4a", 0, 0.0619, 0.6339], ["Br", "4a", 0, 0.2828, 0.053], ["Br", "4a", 0, 0.3143, 0.3075], ["Br", "4a", 0, 0.3551, 0.6933], ["Br", "4a", 0, 0.4937, 0.9062]], "relaxed_in": "r²SCAN+rVV10", "starting_structure": "a calculated one from the Alexandria database"}, "values": {"electron_mass_mₑ": 0.44, "electron_masses_by_direction_mₑ": {"along a": 0.34, "along b": 0.51, "along c": 0.53}, "electron_density_of_states_mass_mₑ": 0.43, "effective_density_of_conduction_states_at_300_K_per_cm3": 7.1e+18, "conduction_bottom_at": "Γ", "distance_to_the_next_conduction_band_eV": 0.09, "hole_mass_mₑ": 12, "hole_masses_by_direction_mₑ": {"along a": 5.2, "along b": 23, "along c": "over 50"}, "hole_density_of_states_mass_mₑ": 12, "effective_density_of_valence_states_at_300_K_per_cm3": 1.1e+21, "valence_top_at": "Γ", "distance_to_the_next_valence_band_eV": 0.0}, "ground_state": {"method": "r²SCAN+rVV10", "program": "dft", "energy_above_hull_meV_per_atom": 47, "magnetic_order": "none"}, "notes_on_the_results": {"notes": ["Holes, whose edge lies at Γ: 5.17 mₑ along a, 22.6 along b and 57 along c, with a harmonic mean of 11.8. Their density-of-states mass, with all bands and valleys, is 12.5 mₑ. At the edge's own wavevector, the next band lies 0.01 eV lower. Among the states within 0.1 eV of the edge, that vertical distance falls to zero.", "The remaining notes are on the crystal's structure and ground state.", "The crystal's relaxation moved far from the starting structure."]}, "run_times": {"this_property": ["r²SCAN+rVV10 single point with band energies, 6 runs (18 atoms, 20 k-points): from 26 s (bands at 28 k-points) to 2.1 min (bands at 320 k-points) on 16 vCPUs (Intel Xeon), summing to 7.1 min.", "r²SCAN+rVV10 single point with band energies (18 atoms, 20 k-points, bands at 1 k-point): 37 s on 4 vCPUs (Intel Xeon).", "BoltzTraP2, band interpolation and Boltzmann transport (18 atoms, 12 bands, 264 irreducible k-points): 9 s on 4 vCPUs (AMD EPYC).", "Together these used 1.9 vCPU-hours."]}}